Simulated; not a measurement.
{"subject": "Diffusion of one Ru adatom on Ta(110) with Cr in a quarter of its top layer", "series": ["Adatoms on Ta(110) with Cr in a quarter of its top layer, in which the adatom changes", "Ru adatoms on Ta(110), with a solute in a quarter of its top layer, in which the solute changes"], "substrate": "The cell has Cr₄Ta₆₀ and one adatom, in 11.37 × 11.37 Å at 109°, and is 22.4 Å high. It was cut from the bcc crystal (a = 3.281 Å in PBEsol), with close-packed rows along x, and its lowest 32 atoms are held. The added element's arrangement is a chosen model, p(2×2), and wasn't compared with others, such as mixed, clustered or misfitted ones. The clean slab was relaxed in each semilocal method, also from one random shake, which found nothing lower by over 0.02 eV. No other reconstruction was tried, whatever the real face does.", "method": {"PBEsol": "Plane-wave PAW in the DFT code, with a cutoff of 420 eV (the middle of a smooth one), 3 × 3 k-points centred on Γ, Gaussian smearing of 0.15 eV extrapolated to zero, and a dipole correction. Sites and saddles were run without spin, unless a test of each found a lower magnetic state. Each site and saddle is converged to 0.03 eV/Å on DFT's own forces, and each saddle's DFT curvature along its path is negative or nearly zero, unless a doubt says otherwise. Forces had an SCF tolerance of 1e-6 eV an atom, which is looser than the default. Each energy had the default, and the program's search for lower electronic states. In a magnetic slab that search keeps the order of the slab's moments.", "r²SCAN+rVV10": "Converged in the same way at its own lattice constant (+0.4%), with a cutoff of 510 eV. PBEsol's points didn't give its barriers, so it had a search of its own, from those paths.", "RPBE": "Converged in the same way at its own lattice constant (+1.8%), with a cutoff of 420 eV. Its points began at PBEsol's, and it had no search of its own for other sites or paths.", "search": "The learned potential PET-OMat-S v1.0.0 and then PET-OMAD-S v1.0.0, corrected to this case's 62 PBEsol points, proposed the structures. From 13 unlike places it found 3 sites and traced 8 paths between sites, and 3 exchanges with one surface atom, of which DFT followed the lowest if it came within about 0.6 eV of the hops. Every energy here is DFT's, but which sites a saddle joins, and the stability of each point in other directions, rest on that corrected potential.", "left_out": "The energies have no zero-point or thermal part, and no spin–orbit coupling. The cell is neutral, and the surface has no defects but those named."}, "known_errors": ["No measurement on a strained, capped, alloyed or partly covered metal was compared. Against 87 measured barriers on flat faces, mostly of metals, r²SCAN+rVV10's median error is 26% (0.08 eV), more often too high than too low, which misses our mark of 20%. Between cases that share an adatom or a substrate and differ by over 0.1 eV, it has the right order in 169 of 186 pairs, with a mean error of 47% of the mean difference. The measurements have errors too, and those of different laboratories sometimes differ severalfold. On the 67 that all three have, the median errors are 25% in r²SCAN+rVV10, 26% in PBEsol and 19% in RPBE.", "Against 26 measured adsorption energies of metal atoms, nearly all on metals, r²SCAN+rVV10's median error is 26% (0.53 eV; always guessing the measured median gives 15%), and it binds too strongly in 21. That misses our mark of 10%.", "A harder search from other starts, begun on another potential, was made for 24 random cases of this sort. It changed none of 31 barriers by over 0.03 eV, and 2 more had a value in only one of the searches. Rearranged structures are only met by chance, and it met one over 0.1 eV below the usual search's lowest in 1 of those cases. In one its lowest site was 1.6 eV (20%) higher.", "In 15 random cases on flat metals, two more layers with a finer k-mesh and more vacuum changed barriers by a mean of 0.01 eV (2% of their mean size) and at most 0.03 eV, and adsorption energies by a mean of 0.04 eV (1% or less of their mean size) and at most 0.14 eV. In 1 case the larger cell gave no barrier. In one more the two cells' lowest sites were unlike structures, 2.8 eV apart.", "In 11 random cases on flat metals, a wider cell changed barriers by a mean of 0.01 eV (3% of their mean size) and at most 0.07 eV, and adsorption energies by a mean of 0.04 eV (1% of their mean size) and at most 0.11 eV. In one more the two cells' lowest sites were unlike structures, 1.1 eV apart."], "meanings": "An adsorption energy is from the clean slab and the free atom, and is negative where the atom binds. A barrier for hopping is the highest saddle on the lowest route that was found from the adatom's lowest site to a copy of it, less that site's energy. A structure counts as rearranged, and not as a site, if an atom of the slab has left its place, or if the adatom lies over 2 Å below where it would touch the slab from above (by covalent radii). In an exchange the adatom takes a surface atom's place, and that atom becomes the adatom. Its barrier also counts from the lowest site.", "doubts": ["Some of these results are doubtful; see the notes after them."], "energies_eV": {"barrier for hopping, in the easiest direction": {"PBEsol": 1.312, "r²SCAN+rVV10": 0.997, "RPBE": 1.053}, "barrier for exchange with a surface atom": {"PBEsol": 0.63, "r²SCAN+rVV10": 1.253, "RPBE": 1.048}, "adsorption energy": {"PBEsol": -7.943, "r²SCAN+rVV10": -6.693, "RPBE": -6.446}}, "agreement_between_methods": ["The barrier for hopping spans 0.315 eV among these 3 methods, or 28% of their mean size.", "The adsorption energy spans 1.497 eV among these 3 methods, or 21% of their mean size.", "Of the easiest hop and exchange, the easiest hop is lower in r²SCAN+rVV10, while exchange is lower in PBEsol, while the two lie within 0.02 eV in RPBE.", "They agree on the sign of each energy that more than one of them gives."], "rates_per_second": {"about": "At 25, 100, 250 and 400 °C, for crossing one copy of that saddle from the site that its barrier counts from, by transition-state theory with no tunnelling or recrossing. Every method takes PBEsol's prefactors, which treat the adatom alone, on a held slab, as a quantum harmonic oscillator. The prefactors haven't been checked against measurements, and an error of 0.1 eV in a barrier changes a rate 49-fold at 25 °C and 5.6-fold at 400 °C.", "hopping, in the easiest direction": {"prefactor": "2.0e12, 2.0e12, 2.0e12, 2.0e12 (from vibrations of 2.1, 4.0 and 6.7 THz at the site, and 4.2 and 6.9 THz across the saddle)", "PBEsol": "1.3e-10, 3.7e-6, 4.5e-1, 2.9e2", "r²SCAN+rVV10": "2.8e-5, 6.7e-2, 4.9e2, 6.7e4", "RPBE": "3.1e-6, 1.2e-2, 1.4e2, 2.6e4", "fastest_over_slowest": "2.1e5, 1.8e4, 1.1e3, 2.3e2"}, "exchange with a surface atom": {"prefactor": "2.0e12, 2.0e12, 2.0e12, 2.0e12 (assumed to be that for hopping in the easiest direction, so these rates may be tenfold off or more)", "PBEsol": "4.4e1, 6.1e3, 1.7e6, 3.8e7", "r²SCAN+rVV10": "1.3e-9, 2.3e-5, 1.7e0, 8.2e2", "RPBE": "3.8e-6, 1.4e-2, 1.6e2, 2.8e4", "fastest_over_slowest": "3.4e10, 2.6e8, 1.0e6, 4.6e4"}}, "routes_in_PBEsol": {"barrier for hopping, in the easiest direction": "Routes of this height span the whole plane. On the corrected potential one of them has 3 moves, of 2.9, 1.3 and 1.8 Å, and advances by (-5.7, 0.0) Å.", "barrier for exchange with a surface atom": "On the corrected potential the Ta atom that is pushed out ends 4.0 Å from where the adatom was."}, "sites_and_saddles_in_PBEsol": {"lowest site": {"place": "0.3 Å from a long bridge (the lattice's own site)", "nearest_neighbours_A": "1 Cr at 2.21, 1 Ta at 2.46, 2 Ta at 2.73", "height_over_the_clean_slab's_outermost_atom_A": 1.52, "most_displaced_atom_of_the_slab": "Ta, by 0.09 Å", "adatom's_Bader_charge_e": -0.85, "adatom's_Hirshfeld_moment_muB": 0.0, "cell's_moment_muB": 0.98, "change_in_the_work_function_eV": -0.17, "atoms_around_the_adatom_A": "Ru 0.00 0.00 0.00; Cr -0.77 -1.09 -1.76; Ta 1.12 1.58 -1.51; Ta 2.03 -1.10 -1.46; Ta -1.71 1.55 -1.46; Ta 0.15 0.22 -3.76; Ta -3.59 -1.08 -1.53; Ta 0.18 -3.75 -1.53"}, "saddle of the hop": {"energy_over_the_lowest_site_eV": 1.312, "place": "a short bridge", "nearest_neighbours_A": "2 Ta at 2.34", "height_over_the_clean_slab's_outermost_atom_A": 1.77, "most_displaced_atom_of_the_slab": "Cr, by 0.18 Å", "adatom's_Bader_charge_e": -0.75, "adatom's_Hirshfeld_moment_muB": -0.01, "cell's_moment_muB": 0.12, "change_in_the_work_function_eV": -0.2, "adatom's_rough_share_of_the_motion_along_the_path": 0.9, "atoms_around_the_adatom_A": "Ru 0.00 0.00 0.00; Ta -0.43 1.43 -1.80; Ta 0.61 -1.38 -1.79; Ta 2.39 1.25 -1.69; Cr -2.29 -1.17 -1.94; Ta -3.25 1.34 -1.76"}, "saddle of the exchange": {"energy_over_the_lowest_site_eV": 0.63, "nearest_neighbours_A": "1 Cr at 2.15, 1 Ta at 2.43, 1 Ta at 2.49, 1 Ta at 2.66", "height_over_the_clean_slab's_outermost_atom_A": 0.37, "most_displaced_atom_of_the_slab": "Ta, by 0.80 Å", "adatom's_Bader_charge_e": -1.07, "adatom's_Hirshfeld_moment_muB": 0.0, "cell's_moment_muB": 0.75, "change_in_the_work_function_eV": 0.07, "adatom's_rough_share_of_the_motion_along_the_path": 0.43, "atoms_around_the_adatom_A": "Ru 0.00 0.00 0.00; Cr 0.21 2.05 -0.59; Ta 1.31 -2.04 -0.12; Ta -1.92 -1.57 -0.27; Ta -0.85 0.02 -2.52; Ta -2.72 1.31 -0.38; Ta 1.96 -0.01 -2.39; Ta 3.07 1.42 -0.33; Ta 0.11 -2.71 -2.56; Ta 1.10 2.76 -2.66; Ta -1.78 2.69 -2.57"}, "end of the exchange": {"nearest_neighbours_A": "1 Ta at 2.42, 1 Ta at 2.62, 1 Ta at 2.64, 1 Ta at 2.72, 1 Cr at 2.77, 1 Ta at 2.82", "height_over_the_clean_slab's_outermost_atom_A": -0.15, "most_displaced_atom_of_the_slab": "Ta, by 2.27 Å, with its neighbours 1 Cr at 2.24, 1 Ru at 2.42, 1 Ta at 2.86 Å", "place": "in the place of the atom that it pushed out", "adatom's_Bader_charge_e": -1.16, "adatom's_Hirshfeld_moment_muB": 0.0, "change_in_the_work_function_eV": -0.42, "atoms_around_the_adatom_A": "Ru 0.00 0.00 0.00; Ta 0.84 -1.55 1.66; Ta 0.99 1.27 -2.07; Ta -0.90 -1.40 -2.05; Ta -2.72 -0.03 0.16; Cr -1.01 2.57 -0.10; Ta 2.82 -0.14 0.15; Cr 0.98 -2.89 -0.13; Ta -1.88 1.31 -2.05; Ta 1.94 -1.44 -2.09; Ta -1.71 -2.73 0.19; Ta 1.98 2.60 0.13"}}, "in_the_other_searches": {"r²SCAN+rVV10": {"lowest site": {"place": "0.3 Å from a long bridge (the lattice's own site)", "nearest_neighbours_A": "1 Cr at 2.24, 1 Ta at 2.48, 2 Ta at 2.68", "size_of_the_adatom's_moment_muB": 0.01}, "saddle of the easiest hop": {"place": "a short bridge", "nearest_neighbours_A": "2 Ta at 2.35", "size_of_the_adatom's_moment_muB": 0.05}}}, "clean_surface": {"work_function_eV": {"PBEsol": 4.66, "r²SCAN+rVV10": 4.66, "RPBE": 4.42}, "top_layer's_d_band_centre_from_the_Fermi_level_eV": {"PBEsol": {"Cr": 0.36, "Ta": 1.11}}, "largest_Hirshfeld_moment_of_an_atom_muB": {"PBEsol": 0.61, "r²SCAN+rVV10": 3.24, "RPBE": 2.44}}, "free_atom": {"moment_muB": {"PBEsol": 4.0, "r²SCAN+rVV10": 4.0, "RPBE": 4.0}}, "notes_on_the_results": {"doubts": ["For the saddle of the exchange, the program warned in r²SCAN+rVV10 that a lower magnetic order may exist.", "For the lowest site, the program warned in r²SCAN+rVV10 that it couldn't confirm the electronic state as the lowest."]}, "run_times": ["r²SCAN+rVV10 relaxation of a bulk metal in the DFT code (1 atoms): 12 s on 8 vCPUs (AMD EPYC).", "r²SCAN+rVV10 relaxation of a clean slab (64 atoms): 1,547 s on 16 vCPUs (AMD EPYC).", "PBEsol relaxation of a bulk metal in the DFT code (1 atoms): 8 s on 8 vCPUs (AMD EPYC).", "PBEsol relaxation of a clean slab, 2 runs (64 atoms): 512 to 2,498 s each on 16 vCPUs (AMD EPYC, Intel Xeon).", "search for sites and paths on the learned potential PET-OMat-S v1.0.0 (65 atoms): 406 s on 8 vCPUs (AMD EPYC).", "PBEsol single points that steer the search in the DFT code, 10 runs (65 atoms): 64 to 1,356 s each on 16 vCPUs (AMD EPYC, Intel Xeon).", "search for sites and paths on the learned potential PET-OMAD-S v1.0.0, corrected to the DFT points so far, 12 runs (65 atoms): 177 to 490 s each on 8 vCPUs (AMD EPYC, Intel Xeon).", "PBEsol points that settle a minimum, and its search for lower states, in the DFT code, 2 runs (65 atoms): 2,108 to 2,234 s each on 16 vCPUs (AMD EPYC, Intel Xeon).", "PBEsol points that settle a saddle, and its search for lower states, in the DFT code, 5 runs (65 atoms): 1,633 to 3,846 s each on 16 vCPUs (AMD EPYC, Intel Xeon).", "PBEsol single point of a clean slab, with the search for lower states, in the DFT code (64 atoms): 2,386 s on 16 vCPUs (AMD EPYC).", "PBEsol states of a free atom in the DFT code (1 atoms): 14 s on 8 vCPUs (AMD EPYC).", "PBEsol single points for the adatom's vibrations in the DFT code, 2 runs (65 atoms): 939 to 1,974 s each on 16 vCPUs (AMD EPYC, AMD EPYC 9755).", "r²SCAN+rVV10 single point of a clean slab, with the search for lower states, in the DFT code (64 atoms): 1,610 s on 16 vCPUs (AMD EPYC).", "r²SCAN+rVV10 states of a free atom in the DFT code (1 atoms): 43 s on 8 vCPUs (AMD EPYC).", "r²SCAN+rVV10 points that settle a minimum, and its search for lower states, in the DFT code (65 atoms): 7,260 s on 16 vCPUs (AMD EPYC).", "r²SCAN+rVV10 points that settle a saddle, and its search for lower states, in the DFT code, 2 runs (65 atoms): 4,541 to 6,108 s each on 16 vCPUs (AMD EPYC, Intel Xeon).", "RPBE relaxation of a bulk metal in the DFT code (1 atoms): 9 s on 8 vCPUs (AMD EPYC).", "RPBE relaxation of a clean slab, 2 runs (64 atoms): 174 to 3,041 s each on 16 vCPUs (AMD EPYC, Intel Xeon 6975P-C).", "RPBE single point of a clean slab, with the search for lower states, in the DFT code (64 atoms): 2,394 s on 16 vCPUs (Intel Xeon 6975P-C).", "RPBE states of a free atom in the DFT code (1 atoms): 16 s on 8 vCPUs (AMD EPYC).", "RPBE points that settle a minimum, and its search for lower states, in the DFT code (65 atoms): 5,492 s on 16 vCPUs (AMD EPYC).", "RPBE points that settle a saddle, and its search for lower states, in the DFT code, 2 runs (65 atoms): 3,481 to 7,836 s each on 16 vCPUs (AMD EPYC, AMD EPYC 9755).", "r²SCAN+rVV10 points that settle a saddle, and its search for lower states, in the DFT code, 2 runs (65 atoms): 187 to 240 s each on one H100.", "r²SCAN+rVV10 single points that steer the search in the DFT code, 8 runs (65 atoms): 55 to 105 s each on one H100.", "r²SCAN+rVV10 points that settle a minimum, and its search for lower states, in the DFT code (65 atoms): 184 s on one H100.", "RPBE points that settle a saddle, and its search for lower states, in the DFT code (65 atoms): 121 s on one H100."]}